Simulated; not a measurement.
{"formula": "Mg8Pd", "space_group": "I4/mmm", "property": "surface energy and work function", "of": {"face": "(1 0 0)", "termination": "Mg, with 2 Mg at 0.16 Å beneath it as cut"}, "method": {"name": "r²SCAN on a slab", "program": "dft", "known_error": "In our r²SCAN tests, work functions were 0.2 eV too low on average and up to 0.7 (37 faces of 16 crystals), and five elements' mean surface energies within 21% of measurement; compounds' are untested."}, "notes": ["The surface stress is rough: in our test on one face of a metal, it went from 0.8 to 1.9 N/m with the mesh and the thickness.", "The cut breaks 44.5 Mg–Mg (2.99 to 3.59 Å) bonds per nm², for the two new faces together.", "The slab is bare and stoichiometric. A learned potential (PET-OMat) chose its cut and starting positions, from which r²SCAN relaxed it. A reconstruction may have been missed, and no other thickness was tried."], "caution": "The crystal's structure or ground state is in some doubt; see the notes after the results.", "structure": {"cell": {"a": 10.309, "c": 3.485}, "sites": [["Mg", "8h", 0.3483, 0.3483, 0], ["Mg", "8i", 0.3328, 0, 0], ["Pd", "2a", 0, 0, 0]], "relaxed_in": "r²SCAN", "starting_structure": "a calculated one from the Alexandria database", "slab": {"atoms": 27, "thickness_A": 15.5, "surface_cell": {"a": 3.48, "b": 10.31, "gamma": 90.0}}}, "values": {"surface_energy_J_per_m2": 0.74, "work_function_eV": 3.27, "tensile_surface_stress_averaged_over_directions_N_per_m": 1.1, "outer_atoms_move_out_from_slab_middle_A": {"Mg": 0.18}}, "ground_state": {"method": "r²SCAN", "program": "dft", "energy_above_hull_meV_per_atom": 47, "magnetic_order": "none"}, "notes_on_the_results": {"notes": ["The remaining notes are on the crystal's structure and ground state.", "The crystal's relaxation moved far from the starting structure."]}, "run_times": {"this_property": ["The learned potential PET-OMat, first guess at the structure, which DFT may not use (9 atoms): 8 s on 4 vCPUs (AMD EPYC).", "The learned potential PET-OMat, screening and relaxations of candidate slabs, 4 runs (at most 112 atoms): from 63 s (1 face) to 4.0 min (11 faces) on 16 vCPUs (AMD EPYC), summing to 7.6 min.", "r²SCAN relaxation in a fixed cell, 4 runs (cell with vacuum): from 21 s (27 atoms, 44 k-points, 4 steps) to 1.7 min (36 atoms, 25 k-points, 5 steps) on 16 vCPUs, summing to 3.5 min.", "r²SCAN single point, 7 runs: from 9 s (9 atoms, 1,280 k-points) to 2.0 min (72 atoms, 30 k-points, cell with vacuum) on 16 vCPUs, summing to 4.9 min.", "r²SCAN single point (9 atoms, 1,152 k-points): 96 s on 4 vCPUs (Intel Xeon).", "Together these used 4.4 vCPU-hours.", "These runs were for 4 cuts of its faces together."]}}